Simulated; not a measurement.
{"formula": "Ga2Al", "space_group": "Cmmm", "property": "plasma frequency and Fermi velocity", "method": {"name": "r²SCAN", "program": "The DFT code and BoltzTraP2 26.3.1", "known_error": "In our tests on 28 metals, its plasma frequencies missed the measured ones by 13% in the median and were mostly too high, most of all in the magnets Fe and FeSn, at 1.7 and 2.6 times the measured."}, "notes": ["BoltzTraP2 interpolated the bands from 6072 irreducible k-points. The sums over the Fermi surface are at 300 K, without spin–orbit coupling. The plasma frequency is Drude's, unscreened. All electrons are taken to have one mean free path λ, which isn't calculated. Correlations that make electrons heavier are left out."], "caution": "The crystal's structure or ground state is in some doubt; see the notes after the results.", "values": {"plasma_frequency_eV": 11.51, "rms_fermi_velocity_1e5_m_per_s": 15.4, "resistivity_times_mean_free_path_1e-16_ohm_m2": 6.01, "lowest_plasma_frequency_eV": 11.32, "highest_plasma_frequency_eV": 11.68, "resistivity_times_mean_free_path_along_best_axis_1e-16_ohm_m2": 5.85, "resistivity_times_mean_free_path_along_worst_axis_1e-16_ohm_m2": 6.12}, "structure": {"cell": {"a": 4.085, "b": 12.571, "c": 3.953}, "sites": [["Ga", "2a", 0, 0, 0], ["Ga", "2c", 0.5, 0, 0.5], ["Ga", "4i", 0, 0.3309, 0], ["Al", "4j", 0, 0.1674, 0.5]], "relaxed_in": "r²SCAN", "starting_structure": "a calculated one from the Alexandria database"}, "ground_state": {"method": "r²SCAN", "program": "dft", "energy_above_hull_meV_per_atom": 117, "magnetic_order": "none"}, "notes_on_the_results": {"notes": ["The plasma frequency is 11.68 eV along a, 11.52 along b and 11.32 along c, with a root mean square of 11.51. On their own k-mesh, these sums have 0.36 states per eV and atom at the Fermi level.", "The resistivity times λ is 5.85 × 10⁻¹⁶ Ω m² along a, 6.06 along b and 6.12 along c, with a harmonic mean of 6.01.", "The remaining notes are on the crystal's structure and ground state.", "The crystal's relaxation began in space group P2/m with 6 atoms in the primitive cell, and ended within 0.03 Å of the higher symmetry of space group Cmmm.", "Another structure of this formula, one from Alexandria in space group R-3m, lies 50 meV per atom below the crystal."]}, "run_times": {"this_property": ["r²SCAN single point with band energies (6 atoms, 448 k-points, bands at 136 k-points): 9 s on 4 vCPUs (Intel Xeon).", "r²SCAN single point with band energies, 10 runs (6 atoms, 448 k-points): from 5 s (bands at 320 k-points) to 23 s (bands at 2,024 k-points) on 16 vCPUs, summing to 1.9 min.", "BoltzTraP2, band interpolation and Boltzmann transport, 4 runs (6 atoms): from 13 s (6 bands, 136 irreducible k-points) to 31 s (7 bands, 2,299 irreducible k-points) on 4 vCPUs (AMD EPYC), summing to 76 s.", "BoltzTraP2, band interpolation and Boltzmann transport (6 atoms, 7 bands, 6,072 irreducible k-points): 2.0 min on 32 vCPUs (AMD EPYC).", "Together these used 1.7 vCPU-hours."]}}